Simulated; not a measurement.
{"formula": "Zr3Ru4Sn", "space_group": "R-3m", "property": "band gap under pressure", "method": {"name": "r²SCAN, from cells of slightly less and more volume with the shape and atoms relaxed, at 0 K", "program": "dft", "known_error": "In our tests of r²SCAN on nine mostly stiff crystals without moments, the gap's dE/d ln V was on average 1.0 eV from the measured one and its dE/dP 7 meV per GPa, though a soft crystal's error per GPa can be many times that."}, "notes": ["The slopes leave out spin–orbit coupling, which can change them.", "The remaining notes are on the crystal's structure and ground state.", "In an intermetallic compound, boride, carbide or silicide of a transition metal, the gap in r²SCAN can be too wide as well as too narrow."], "values": {"gap_slope_with_pressure_meV_per_GPa": -16.8, "gap_slope_with_log_volume_eV": 3.35, "least_direct_gap_slope_with_log_volume_eV": 3.35, "hydrostatic_bulk_modulus_GPa": 199}, "structure": {"cell": {"a": 4.578, "c": 22.55}, "sites": [["Zr", "3a", 0, 0, 0], ["Zr", "6c", 0, 0, 0.247], ["Ru", "6c", 0, 0, 0.1227], ["Ru", "6c", 0, 0, 0.3736], ["Sn", "3b", 0, 0, 0.5]], "relaxed_in": "r²SCAN", "starting_structure": "a calculated one from the Alexandria database"}, "ground_state": {"method": "r²SCAN", "program": "dft", "energy_above_hull_meV_per_atom": 1, "band_gap_eV": 0.1, "band_gap_with_spin_orbit_eV": 0.09, "magnetic_order": "none"}, "notes_on_the_results": {"notes": ["With 1% less and more volume (steps of 0.01 in ln V), and the shape and atoms relaxed, the pressure changes by +2.03 and −1.95 GPa, which is a bulk modulus of 199 GPa. Each 1% of volume changes a by 0.33% and c by 0.35%.", "The r²SCAN gap changes by −35 meV when squeezed and by +32 meV when stretched, so dE/d ln V is 3.35 eV and dE/dP is −16.8 meV per GPa.", "The gap stays direct, so the least direct gap has nearly the same slope."]}, "run_times": {"this_property": ["r²SCAN relaxation in a fixed cell, 5 runs (8 atoms, 256 k-points): from 12 s (1 step) to 25 s (4 steps) on 4 vCPUs (AMD EPYC), summing to 88 s.", "r²SCAN single point with band energies, 3 runs (8 atoms): from 17 s (256 k-points, bands at 180 k-points) to 23 s (196 k-points, bands at 98 k-points) on 4 vCPUs (AMD EPYC), summing to 59 s.", "Together these used 9.8 vCPU-minutes."]}}